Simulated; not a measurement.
{"formula": "Au2NbAl", "space_group": "P4/mmm", "property": "optical response and colour of a metal", "method": {"name": "r²SCAN", "program": "dft", "known_error": "In our tests on 21 metals, its reflectance near 633 nm missed the measured one by 4 percentage points in the median, but by 19 to 28 in copper, TiN and AuAl₂, and in an earlier test by 38 in VN."}, "notes": ["The spectrum is that of independent particles, without local fields or spin–orbit coupling. The free electrons' damping isn't calculated, but taken as 0.1 eV. The transitions between bands are smeared by 0.1 eV, and their lifetimes, which would smooth peaks and dips, are left out.", "A reflectance is a flat surface's at normal incidence, and the colour is that of its mirror reflection in daylight. They and ε are means over polarisations. The film is free-standing and has that mean ε, and the sunlight is AM1.5G. The sphere is far smaller than the wavelength, and a value for a range is a mean over photon energy. The dip is the lowest clear local minimum from 390 to 750 nm, and its place is only rough.", "r²SCAN puts the filled d bands of Au too high, so any transitions from them begin too low, in a true metal by some tenths of an eV.", "The lowest plasmon is taken as the first energy at which ε₁ rises through zero with an ε₂ under 2, or under 5 if that zero is sharp. The strongest peak of energy loss can lie far higher. Over 8 eV ε₁ often grazes zero, so the plasmon can be many eV wide, and another zero could have counted. Its energy hasn't been tested against measurement."], "values": {"unscreened_plasma_energy_of_free_electrons_eV": 6.23, "least_unscreened_plasma_energy_over_polarisations_eV": 5.17, "polarisation_of_plasmon_and_onset": "across c", "lowest_plasmon_eV": 13.25, "interband_onset_eV": null, "reflectance_percent": {"450 nm": 57, "550 nm": 50, "633 nm": 48, "650 nm": 47}, "permittivity_at_633_nm": {"ε1": 5.0, "ε2": 18}, "dip_in_reflectance": {"wavelength_nm": 670, "reflectance_percent": 47}, "interband_ε2": {"0.5 eV": 43, "0.75 eV": 34, "1 eV": 17, "1.25 eV": 12, "1.5 eV": 13, "2 eV": 17, "3 eV": 17, "5 eV": 8.0}, "colour_CIELAB": {"L*": 76, "a*": 0, "b*": -6, "C*": 6}, "sunlight_absorbed_by_an_opaque_piece_percent": 40, "daylight_through_a_10_nm_film_percent": 23, "width_of_hyperbolic_range_eV": 0.0, "absorption_of_a_small_sphere_in_water_um2_per_um3": {"400 to 700 nm": 12, "700 to 1350 nm": 7.3}, "mean_interband_ε2_from_800_to_2500_nm": 22}, "structure": {"cell": {"a": 3.008, "c": 7.368}, "sites": [["Au", "2g", 0, 0, 0.2716], ["Nb", "1c", 0.5, 0.5, 0], ["Al", "1d", 0.5, 0.5, 0.5]], "relaxed_in": "r²SCAN", "starting_structure": "a calculated one from the Alexandria database"}, "ground_state": {"method": "r²SCAN", "program": "dft", "energy_above_hull_meV_per_atom": 63, "magnetic_order": "none"}, "notes_on_the_results": {"notes": ["The free electrons' plasma energy is 6.23 eV (6.7 across c and 5.2 along c). The plasmon is given for light polarised across c, where the crystal conducts best. That polarisation's ε₁ first rises through zero at 1.69 eV, but with an ε₂ of 15 that is too damped to count as a plasmon. The lowest zero that is sharp, or has little loss, is the plasmon at 13.25 eV.", "Up to 8 eV, the mean ε₂ of the transitions between bands has a local peak of 23 at 2.6 eV. For light polarised across c, the ε₂ of the transitions between bands is already over 1 at 0.3 eV, the lowest energy that is looked at, so no onset is given. A clear window, in which it stays under 1 just above the plasmon, is looked for only where the plasmon lies under 5 eV.", "The absorption of a small sphere of it in water has no strong, clear peak between 0.5 and 5 eV, but rises to 66 μm² per μm³ by 5 eV. The sphere's plasmon needs ε₁ near −3.5 and a small ε₂.", "From 1.41 eV to 1.68 eV, ε₁ is negative for one polarisation and positive for another, and that is the widest of several such stretches. But to count as hyperbolic it has to be larger in size than ε₂ in both, and no such range is 0.05 eV wide. Within that stretch it comes nearest at 1.51 eV, where ε is −3.8 + 14i across c and 3.5 + 14i along c."]}, "run_times": {"this_property": ["r²SCAN single point with independent-particle optics (4 atoms, 800 k-points, 400-point k-mesh for the optics, 54 bands, k·p interpolation between the k-points): 36 s on 4 vCPUs (AMD EPYC)."]}}